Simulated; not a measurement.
{"formula": "Ba3Ge2B6O16", "space_group": "P-1", "property": "relaxed structure and formation energy", "method": {"name": "r²SCAN", "program": "dft", "known_error": "On oxides and halides in our tests, it missed measured formation enthalpies by 0.07 eV per atom and volumes by 1% on average. Its competing phases and elements may have used any of our builds. Put on one zero, their energies agreed within 0.13 meV per atom in nine of ten, but about one magnetic run in fifty ended in another state."}, "notes": ["A learned potential took the relaxation's first steps, and DFT finished it. No distortion of lower symmetry was looked for, except any that an order of spins or orbitals brings, so the crystal may be unstable against one.", "The hull is built from a list of measured and predicted phases of these elements, in the same method. Most of those were relaxed by a learned potential and then loosely by DFT, which in a few left the potential's cell as it was.", "A label such as Ba1 counts that element's sites, in the structure's order.", "The formation energy is relative to bcc Ba, diamond Ge, α-rhombohedral B and O₂ molecules.", "Our list of phases has no other structure of this formula, so none was compared.", "The gap in r²SCAN is typically 20 to 30% too narrow, by our tests."], "structure": {"cell": {"a": 5.107, "b": 7.649, "c": 8.636, "alpha": 77.4, "beta": 77.34, "gamma": 88.23}, "sites": [["Ba", "1a", 0, 0, 0], ["Ba", "2i", 0.1185, 0.5788, 0.7406], ["Ge", "2i", 0.2708, 0.1696, 0.558], ["B", "2i", 0.3093, 0.7559, 0.2948], ["B", "2i", 0.4604, 0.3044, 0.9729], ["B", "2i", 0.4702, 0.0918, 0.2464], ["O", "2i", 0.0178, 0.7178, 0.3717], ["O", "2i", 0.1944, 0.3221, 0.9956], ["O", "2i", 0.2673, 0.1765, 0.3556], ["O", "2i", 0.2899, 0.9555, 0.6783], ["O", "2i", 0.3668, 0.9392, 0.2034], ["O", "2i", 0.3707, 0.6333, 0.1805], ["O", "2i", 0.4129, 0.7749, 0.9027], ["O", "2i", 0.4604, 0.7031, 0.4261]], "relaxed_in": "r²SCAN", "before_relaxation": {"source": "a measured one from the Crystallography Open Database", "space_group": "P-1", "cell": {"a": 5.092, "b": 7.6, "c": 8.597, "alpha": 77.5, "beta": 77.53, "gamma": 88.17}, "sites": [["Ba", "1a", 0, 0, 0], ["Ba", "2i", 0.1193, 0.5797, 0.7393], ["Ge", "2i", 0.269, 0.1707, 0.5578], ["B", "2i", 0.3099, 0.7547, 0.2966], ["B", "2i", 0.4608, 0.3049, 0.9733], ["B", "2i", 0.4705, 0.091, 0.2469], ["O", "2i", 0.0197, 0.7157, 0.3751], ["O", "2i", 0.1962, 0.3221, 0.9941], ["O", "2i", 0.2695, 0.1774, 0.3567], ["O", "2i", 0.2888, 0.9571, 0.6764], ["O", "2i", 0.3648, 0.9387, 0.2044], ["O", "2i", 0.368, 0.6325, 0.1811], ["O", "2i", 0.4108, 0.773, 0.9019], ["O", "2i", 0.4622, 0.702, 0.4243]]}}, "values": {"formation_energy_eV_per_atom": -2.687, "energy_above_hull_meV_per_atom": 0, "cohesive_energy_eV_per_atom": 6.26, "band_gap_eV": 5.08, "gap_is_direct": false, "least_direct_gap_eV": 5.18, "density_g_per_cm3": 4.54, "volume_Å3_per_atom": 11.9, "magnetic_order": "none", "dimensions_of_bonding": 3, "is_polar": false, "nearest_neighbours_Å": {"B–O": 1.34, "Ge–O": 1.74, "Ba–O": 2.67}, "neighbours": {"Ba1": "8 O at 2.67 to 2.93 Å [2 more O at 3.32 Å]", "Ba2": "11 O at 2.70 to 3.32 Å [1 more O at 3.55 Å]", "Ge": "4 O (2 at 1.74 and 2 at 1.75 Å) [GeO₄ tetrahedron, angles 104 to 115°]", "B1 and B3": "4 O at 1.45 to 1.51 Å", "B2": "3 O (1 at 1.34, 1 at 1.39 and 1 at 1.41 Å)", "O1 and O8": "1 B at 1.49 to 1.50 Å, 1 Ge at 1.74 to 1.75 Å (B–O–Ge 123 to 140°) and 2 Ba (1 at 2.81 to 2.87 and 1 at 3.28 to 3.32 Å)", "O2": "1 B at 1.34 Å and 3 Ba (1 at 2.67, 1 at 2.70 and 1 at 2.72 Å)", "O3": "1 B at 1.48 Å, 1 Ge at 1.74 Å (B–O–Ge 124°) and 1 Ba at 2.81 Å", "O4": "1 B at 1.51 Å, 1 Ge at 1.75 Å (B–O–Ge 120°) and 2 Ba at 2.93 and 2.94 Å", "O5": "2 B at 1.45 and 1.46 Å (131° apart) and 1 Ba at 2.80 Å", "O6 and O7": "2 B at 1.39 to 1.48 Å (119 to 127° apart) and 2 Ba at 2.78 to 3.15 Å"}, "shortest_distances_of_other_pairs_Å": {"Ba–B": 3.22, "Ge–Ge": 3.6, "Ba–Ge": 3.71}, "lowest_mixture_of_other_formulas": [{"formula": "BaB2O4", "space_group": "P2_1/c", "share_of_atoms": 0.518, "formation_energy_eV_per_atom": -2.903, "structure_is_from": "our own calculations"}, {"formula": "BaGe4O9", "space_group": "P321", "share_of_atoms": 0.259, "formation_energy_eV_per_atom": -2.097, "structure_is_from": "the Materials Project"}, {"formula": "BaB4O7", "space_group": "Pnma", "share_of_atoms": 0.222, "formation_energy_eV_per_atom": -2.807, "structure_is_from": "the Materials Project"}], "energy_above_that_mixture_meV_per_atom": -14}, "measured": ["Measured at an unlisted temperature: a = 5.092 Å, b = 7.600 Å, c = 8.597 Å, α = 77.50°, β = 77.53° and γ = 88.17° (Zhang et al., Inorganic Chemistry, 2011; COD 4324795). The relaxed volume is 1.3% larger. In the measured cell, the relaxed fractional coordinates put every atom within 0.04 Å of its measured place.", "Measured: volume 11.74 Å³/atom (293 K, diffraction)."], "notes_on_the_results": {"notes": ["Through its 8 O, Ba1 shares faces with 2 Ba, edges with 2 B, and corners with 2 Ba, 2 Ge and 8 B. Through its 11 O, Ba2 shares a face with 1 Ba, edges with 3 Ba, 2 Ge and 5 B, and corners with 3 Ba, 2 Ge and 4 B. Through its 4 O, Ge shares edges with 2 Ba, and corners with 3 Ba and 4 B. Through its 4 O, B1 shares edges with 3 Ba, and corners with 1 Ba, 2 Ge and 2 B (B–O–B 119 to 131°). Through its 3 O, B2 shares an edge with 1 Ba, and corners with 5 Ba and 2 B (B–O–B 119 to 127°). Through its 4 O, B3 shares edges with 2 Ba, and corners with 2 Ba, 2 Ge and 2 B (B–O–B 127 to 131°).", "The BaB₂O₄ in the mixture lies 8 meV per atom below a measured form, which is in space group R3c (COD 2015570).", "The relaxed crystal is itself among the listed phases, one from the Materials Project, and the Materials Project or the COD lists a sample in its space group.", "No moments survive from a start with parallel spins.", "The band gap is indirect, from the zone-boundary point k = (0, 0, 0.5) to Γ. The least direct gap lies at Γ. Here k is in the reciprocal axes of the conventional cell."]}, "run_times": {"relaxation_and_ground_state": ["The learned potential PET-MAD, first guess at the structure, which DFT may not use (27 atoms): 15 s on 4 vCPUs (AMD EPYC).", "r²SCAN single point (27 atoms, 36 k-points, spin-polarised): 31 s on 4 vCPUs (Intel Xeon 6975P-C).", "r²SCAN single point (27 atoms, 128 k-points): 20 s on 16 vCPUs (Intel Xeon).", "r²SCAN relaxation (27 atoms, 36 k-points, 6 steps): 4 s on one H100 GPU.", "r²SCAN single point with band energies (27 atoms, 36 k-points, bands at 116 k-points): 11 s on 16 vCPUs (AMD EPYC).", "r²SCAN single point with band energies (27 atoms, 36 k-points, bands at 14 k-points): 13 s on 4 vCPUs (AMD EPYC).", "Together these used 12 vCPU-minutes and 4 s of an H100."]}}